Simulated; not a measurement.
{"formula": "TmAl", "space_group": "Pbcm", "property": "relaxed structure and formation energy", "method": {"name": "r²SCAN", "program": "our DFT code", "known_error": "On compounds of trivalent lanthanides with 4f in the core in our tests, it missed measured volumes by 1.5% and five formation enthalpies by 0.1 eV per atom on average. Its competing phases and elements may have used one too. Put on one zero, their energies agreed within 0.13 meV per atom in nine of ten, but about one magnetic run in fifty ended in another state."}, "notes": ["A learned potential took the relaxation's first steps, and DFT finished it. No distortion of lower symmetry was looked for, except any that an order of spins or orbitals brings, so the crystal may be unstable against one.", "The hull is built from a list of measured and predicted phases of these elements, in the same method. Most of those were relaxed by a learned potential and then loosely by DFT, which in a few left the potential's cell as it was.", "The states at the Fermi level are averaged over about 0.1 eV.", "A label such as Tm1 counts that element's sites, in the structure's order.", "Tm is calculated as trivalent, with its 4f electrons held in the core, so their moment and levels are left out. Its PAW file is pslibrary's, regenerated with an added f projector that was set by agreement with VASP."], "caution": "Some of these results are doubtful; see the notes after them.", "structure": {"cell": {"a": 5.755, "b": 11.231, "c": 5.533}, "sites": [["Tm", "4d", 0.1011, 0.168, 0.25], ["Tm", "4d", 0.339, 0.4836, 0.25], ["Al", "4c", 0.5678, 0.25, 0], ["Al", "4d", 0.1596, 0.9025, 0.25]], "relaxed_in": "r²SCAN", "before_relaxation": {"source": "a calculated one from the Materials Project", "space_group": "Pbcm", "cell": {"a": 5.751, "b": 11.236, "c": 5.532}, "sites": [["Tm", "4d", 0.1017, 0.1686, 0.25], ["Tm", "4d", 0.3394, 0.4836, 0.25], ["Al", "4c", 0.5693, 0.25, 0], ["Al", "4d", 0.1591, 0.9029, 0.25]]}}, "values": {"formation_energy_eV_per_atom": -0.465, "energy_above_hull_meV_per_atom": 0, "band_gap_eV": 0.0, "states_at_fermi_level_per_eV_per_atom": 0.63, "unenhanced_sommerfeld_coefficient_mJ_per_K2_per_mol_of_atoms": 1.49, "density_g_per_cm3": 7.28, "volume_Å3_per_atom": 22.35, "magnetic_order_without_4f_moments": "none", "dimensions_of_bonding": 3, "is_polar": false, "nearest_neighbours_Å": {"Al–Al": 2.7, "Tm–Al": 3.0}, "neighbours": {"Tm1": "8 Al at 3.00 to 3.49 Å and 5 Tm (1 at 3.27, 2 at 3.32 and 2 at 3.52 Å)", "Tm2": "8 Al at 3.01 to 3.34 Å and 5 Tm (1 at 3.27, 2 at 3.35 and 2 at 3.52 Å)", "Al1": "4 Al (2 at 2.70 and 2 at 2.77 Å) and 8 Tm at 3.16 to 3.49 Å [icosahedron]", "Al2": "2 Al at 2.70 Å (62° apart) and 8 Tm at 3.00 to 3.24 Å"}, "lowest_mixture_of_other_formulas": [{"formula": "TmAl2", "space_group": "Fd-3m", "share_of_atoms": 0.5, "formation_energy_eV_per_atom": -0.565, "structure_is_from": "the Materials Project"}, {"formula": "Tm2Al", "space_group": "Pnma", "share_of_atoms": 0.5, "formation_energy_eV_per_atom": -0.335, "structure_is_by_analogy": true}], "energy_above_that_mixture_meV_per_atom": -15}, "measured": ["The measured magnetic order is antiferromagnetic, at 4.2 K, by magnetisation measurements (Barbara et al., Journal of Applied Physics, 1968). The calculation holds the 4f electrons of Tm in the core, and so leaves out their moments.", "The measured Néel temperature is 10 K, by magnetisation measurements (Barbara et al., Journal of Applied Physics, 1968). The calculation holds the 4f electrons of Tm in the core, and so leaves out their moments.", "A real order can be non-collinear, or repeat over a longer distance than any of the few arrangements that are calculated.", "Measured on TmAl (phase not stated): density 7.215 g/cm³ (X-ray density)."], "notes_on_the_results": {"notes": ["The formation energy is relative to hcp Tm (with weak ferromagnetic 5d moments in r²SCAN; another order or stacking of that metal may lie slightly lower) and fcc Al.", "Learned potentials relaxed some other structures of this formula and put them higher, and DFT didn't calculate them, so one may still be lower. The nearest are in space groups Cmcm and Pm-3m, and are estimated to lie about 15 and 45 meV per atom higher.", "The relaxed crystal is itself among the listed phases, one from the Materials Project, and the Materials Project or the COD lists a sample in its space group.", "Formation energies here have false steps from one lanthanide to the next. The energy above the hull mostly cancels these steps. These calculations overstate the lanthanides' contraction. In our r²SCAN tests against measured cells, insulators' volumes were typically 2% too large with Pr or Nd and 1 to 2% too small with Dy to Tm, against 0.5% too large with Y, La or Lu.", "No lower state came from starting with parallel or opposed spins.", "In r²SCAN the crystal came out without moments, but a metal with much Tm can have a lower state with weak 5d moments, as the element has. Its formation energy, and any height above the hull, would then be slightly too high."]}, "run_times": {"relaxation_and_ground_state": ["The learned potential PET-OMat, first guess at the structure, which DFT may not use (16 atoms): 10 s on 4 vCPUs (AMD EPYC).", "Our DFT code, r²SCAN single point, 2 runs (16 atoms): 12 s (100 k-points, light settings) and 34 s (24 k-points, spin-polarised) on 4 vCPUs (AMD EPYC).", "Our DFT code, r²SCAN single point, 9 runs (16 atoms): from 9 s to 24 s (both of those: 100 k-points, spin-polarised, light settings) on 16 vCPUs (AMD EPYC), summing to 1.9 min.", "Our DFT code, r²SCAN relaxation (16 atoms, 120 k-points, 5 steps): 16 s on 16 vCPUs (AMD EPYC).", "Our DFT code, r²SCAN single point with band energies (16 atoms, 144 k-points, bands at 133 k-points): 18 s on 16 vCPUs (AMD EPYC).", "Together these used 44 vCPU-minutes."]}}